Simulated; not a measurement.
{"formula": "HfZrO4", "space_group": "Cmmm", "property": "barrier to an ion's migration", "of": {"ion": "O", "charge": -2, "mechanism": "vacancy", "path": "the easiest"}, "method": {"name": "r²SCAN in a supercell, on paths from nudged elastic bands in the learned potential PET-MAD", "program": "The DFT code, with UPET 0.3.1 and ASE 3.30 for the paths", "known_error": "For doubly charged ions in crystals without moments we have compared only four barriers with measurements, which plain r²SCAN missed by 0.1 to 0.3 eV, three of them too low."}, "notes": ["The barrier is the least energy, above the lowest form of one isolated vacancy, at which the hops that were found join into an endless path. The energy to make the vacancy, its binding to other defects, and zero-point motion are left out.", "The supercell has 48 atoms and repeats every 9.4 Å, with the crystal's lattice held. The vacancy is made by removing O²⁻, against a uniform background charge, so no polaron goes with it.", "The potential's own values and the size corrections come from structures that the learned potential PET-MAD relaxed and DFT didn't. The potential was trained on r²SCAN, and has no notion of charge.", "Each energy has its own size correction, for the strain between the defect and its periodic copies, which the potential finds in a cell of 288 atoms. By a sum over point charges, the charge's interaction with its copies makes the barrier too high by about 0.8 eV divided by the static permittivity, which wasn't calculated.", "An element's sites are numbered in the order in which the structure lists them.", "Fixed settings of the search for hops, unless a run says otherwise: BFGS relaxes the defect's forms to 0.015 eV/Å or for 150 steps, whichever comes first. A band starts with 5 to 9 images between its ends, and has springs of 1 eV/Å² and the improved tangent. FIRE moves it to 0.3 eV/Å or for 25 steps, and then, with its top image climbing and looser limits for the others, to 0.04 eV/Å or for 80 steps. A band that passes a resting place is split there. A top image that hasn't settled is then moved on its own, by BFGS. A hop is given up if its ends relax to other places, if over 0.12 eV/Å is left on its top image, or if an atom jumps over 2.2 Å between images. In a larger cell BFGS relaxes each form and saddle to 0.01 eV/Å or for 110 steps, with a saddle kept from moving along its band. Any band still running 120 minutes into the search is stopped, and so is any relaxation at 180 minutes.", "Fixed settings of DFT's correction of a hop: it takes up to 10 quasi-Newton steps, which start from the potential's force constants and move no atom over 0.2 Å. They end once the next is predicted to change the energy by under 0.02 eV, or 0.06 after the last that is allowed, and that change is added. A saddle whose first forces reach 0.15 eV/Å (rms) is also tested by a step off it.", "The values leave out spin–orbit coupling.", "The remaining notes are on the crystal's structure and ground state.", "The gap in r²SCAN is typically 20 to 30% too narrow, by our tests."], "caution": "Some of these results are doubtful; see the notes after them.", "values": {"barrier_eV": 1.14, "path_crosses_the_crystal": "in the bc plane", "hops_calculated_in_DFT": [{"between": "O2 and O1", "length_Å": 2.98, "saddle_above_the_lowest_form_eV": 1.14}, {"between": "O2 and O1", "length_Å": 2.96, "saddle_above_the_lowest_form_eV": 1.16}], "energy_above_the_lowest_form_eV": {"O2": 0.0, "O1": 0.11}, "neighbours_of_the_moving_ion": {"at_the_limiting_saddle": "2 Zr at 2.03 to 2.30 Å and 1 Hf at 2.37 Å", "nearest_other_atom_there": "O at 2.56 Å", "nearest_Zr_there_had_they_not_moved": "1.85 to 2.34 Å", "nearest_Zr_when_it_is_on_its_lattice_site": "2 at 2.10 Å"}, "size_correction_in_the_barrier_eV": 0.01, "by_the_learned_potential_alone": {"barrier_eV": 1.27, "energies_along_the_limiting_hop_without_size_correction_eV": [0.04, 0.38, 1.0, 1.26, 0.99, 0.18, 0.01], "limiting_hop_bows_by_Å": 0.4}}, "structure": {"cell": {"a": 6.856, "b": 6.871, "c": 3.239}, "sites": [["Hf", "2a", 0, 0, 0], ["Zr", "2c", 0.5, 0, 0.5], ["O", "4g", 0.3043, 0, 0], ["O", "4j", 0, 0.1935, 0.5]], "relaxed_in": "r²SCAN", "starting_structure": "a calculated one from the Materials Project"}, "ground_state": {"method": "r²SCAN", "program": "dft", "energy_above_hull_meV_per_atom": 52, "magnetic_order": "none"}, "notes_on_the_results": {"notes": ["As the potential relaxes it, without DFT, the vacancy is lowest at O2. It is 0.06 eV higher at O1.", "The path that was followed crosses the crystal along c. With other hops, which only the potential followed here and puts no higher than the limiting one, a path crosses the crystal in the bc plane.", "On the potential's vacancy and saddle, r²SCAN found forces of 0.18 eV/Å (rms). Relaxing them in r²SCAN moved atoms by up to 0.20 Å. That took 1 step for the vacancy and 1 step for the saddle.", "Joining hops into one network in all three directions takes 1.16 eV, by a calculation that rests partly on structures which only the potential relaxed.", "In the supercell the potential has 1.26 eV for the saddle that limits its own easiest path, and on the same structures, with no atom moved, a second potential, PET-OMat, has 1.30 eV.", "The search follows a limited number of forms and hops, and can miss a lower path. Of 12 candidate hops, 8 were followed to a saddle.", "The remaining notes are on the crystal's structure and ground state.", "Another structure of this formula, one from the Materials Project in space group I4_1md, lies 15 meV per atom below the crystal."]}, "run_times": {"this_property": ["The learned potential PET-MAD, relaxations and nudged elastic bands for a vacancy's hops (47 atoms, at least 8 paths, minima and saddles relaxed again with 287 atoms): 5.2 min on 16 vCPUs (Intel Xeon).", "The learned potential PET-MAD, finite-difference Hessian to precondition DFT's steps, 4 runs (47 atoms): 27 to 40 s each on 4 vCPUs (AMD EPYC), summing to 2.4 min.", "r²SCAN single point, 15 runs (47 atoms, 1 k-point, charged cell): 19 to 38 s each on 4 vCPUs, summing to 6.5 min.", "Together these used 2.0 vCPU-hours."]}}